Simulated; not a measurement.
{"formula": "Fe2NiSi", "space_group": "I4/mmm", "property": "Bader charges", "method": {"name": "r²SCAN, with Bader's analysis of the density", "program": "our DFT code", "known_error": "In our tests on over 100 crystals, our DFT code's and VASP's mean charges of an element differed by 0.01 e in the median, and by about 0.3 e at most, in perchlorates, where our DFT code's match a calculation with all the electrons."}, "notes": ["A Bader charge is not an oxidation state: in a salt it's usually smaller, and in an alloy it also counts how the atoms share the space.", "Our own script averages the atoms' charges, and gives any maximum of the density on a bond between two like atoms of a non-metal or metalloid to those atoms.", "Electrons between the atoms, as in an electride, count as an atom's unless the density has a maximum there.", "The remaining notes are on the crystal's structure and ground state.", "r²SCAN puts the magnetic metals Cr, Fe and Co too low in energy beside many of their compounds, so one that has been made can seem unstable, most of all where that element is among its competing phases.", "r²SCAN can give a metal moments that are too large, or that the real one lacks, and can choose the wrong order."], "caution": "The crystal's structure or ground state is in some doubt; see the notes after the results.", "values": {"mean_charges_e": {"Fe": 0.23, "Ni": -0.43, "Si": -0.02}, "mean_basin_volumes_Å3": {"Fe": 10.4, "Ni": 11.3, "Si": 12.4}}, "structure": {"cell": {"a": 3.438, "c": 7.519}, "sites": [["Fe", "4d", 0, 0.5, 0.25], ["Ni", "2a", 0, 0, 0], ["Si", "2b", 0, 0, 0.5]], "relaxed_in": "r²SCAN", "starting_structure": "a calculated one from the Alexandria database"}, "ground_state": {"method": "r²SCAN", "program": "our DFT code", "energy_above_hull_meV_per_atom": 31, "magnetic_order": "ferromagnetic"}, "notes_on_the_results": {"notes": ["The remaining notes are on the crystal's structure and ground state.", "Another structure of this formula, one from the Materials Project in space group F-43m, lies 18 meV per atom below the crystal."]}, "run_times": {"this_property": ["Our DFT code, r²SCAN single point with Bader charges (4 atoms, 4,800 k-points, spin-polarised): 91 s on 4 vCPUs (Intel Xeon)."]}}